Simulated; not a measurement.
{"formula": "Bi4Te3Se3", "space_group": "Cm", "property": "band gap under pressure", "method": {"name": "r²SCAN+rVV10, from cells of slightly less and more volume with the shape and atoms relaxed, at 0 K", "program": "dft", "known_error": "In our tests of r²SCAN on nine mostly stiff crystals without moments, the gap's dE/d ln V was on average 1.0 eV from the measured one and its dE/dP 7 meV per GPa, though a soft crystal's error per GPa can be many times that."}, "notes": ["Its molecules, chains or layers are only weakly bound to one another, so the modulus, and any slope per GPa, is rough.", "The remaining notes are on the crystal's structure and ground state.", "The ground state's two gaps alone don't show whether spin–orbit coupling has inverted the bands.", "Without spin–orbit coupling, the gap in r²SCAN+rVV10 of a compound of Pb, Bi or Po can be far wider than the real one, as it is in PbTe and Bi₂Te₃.", "With spin–orbit coupling a gap in r²SCAN+rVV10 is usually too narrow, unless the bands are inverted, so it needn't be nearer the real one than the gap without."], "caution": "Some of these results are doubtful; see the notes after them.", "structure": {"cell": {"a": 20.549, "b": 4.264, "c": 7.378, "beta": 96.98}, "sites": [["Bi", "2a", 0, 0, 0], ["Bi", "2a", 0.1828, 0, 0.3901], ["Bi", "2a", 0.4979, 0, 0.4997], ["Bi", "2a", 0.6821, 0, 0.8997], ["Te", "2a", 0.4124, 0, 0.8071], ["Te", "2a", 0.7687, 0, 0.5904], ["Te", "2a", 0.9117, 0, 0.3011], ["Se", "2a", 0.092, 0, 0.6976], ["Se", "2a", 0.2568, 0, 0.0873], ["Se", "2a", 0.5904, 0, 0.1982]], "relaxed_in": "r²SCAN+rVV10", "starting_structure": "a calculated one from the Alexandria database"}, "values": {"gap_slope_with_pressure_meV_per_GPa": -155, "gap_slope_with_log_volume_eV": 4.3, "least_direct_gap_slope_with_log_volume_eV": 4.3, "hydrostatic_bulk_modulus_GPa": 27.7}, "ground_state": {"method": "r²SCAN+rVV10", "program": "dft", "energy_above_hull_meV_per_atom": 1, "band_gap_eV": 0.48, "band_gap_with_spin_orbit_eV": 0.18, "magnetic_order": "none"}, "notes_on_the_results": {"notes": ["With 2% less and more volume (steps of 0.02 in ln V), and the shape and atoms relaxed, the pressure changes by +0.62 and −0.49 GPa, which is a bulk modulus of 27.7 GPa. Each 1% of volume changes a by 0.68%, b by 0.16% and c by 0.16%, and the angles too.", "The r²SCAN+rVV10 gap changes by −86 meV when squeezed and by +86 meV when stretched, so dE/d ln V is 4.30 eV and dE/dP is −155.4 meV per GPa.", "The gap stays direct, so the least direct gap has nearly the same slope.", "Spin–orbit coupling more than halves the gap in r²SCAN+rVV10, so these values, which leave it out, may be far off."]}, "run_times": {"this_property": ["r²SCAN+rVV10 relaxation in a fixed cell, 9 runs (10 atoms, 135 k-points): from 22 s (3 steps) to 44 s (5 steps) on 16 vCPUs (AMD EPYC), summing to 4.8 min.", "r²SCAN+rVV10 single point with band energies, 3 runs (10 atoms, bands at 33 k-points): from 13 s to 14 s (both of those: 100 k-points) on 16 vCPUs (AMD EPYC), summing to 40 s.", "Together these used 87 vCPU-minutes."]}}